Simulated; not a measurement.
{"formula": "RhO(PO4)", "space_group": "C2/c", "property": "magnetocrystalline anisotropy and orbital moments", "method": {"name": "r²SCAN with spin–orbit coupling, by second variation with a local stand-in for r²SCAN's exchange–correlation kernel in the spins' response", "program": "dft", "known_error": "On 20 ferromagnetic metals in our tests, given their measured structures and orders, it had the measured easy direction for 15 and the anisotropy constant within a factor of two for 10, but another order can reverse its sign."}, "notes": ["These values belong to the calculated collinear order, which may well not be the real one, and another order would have others.", "The finest k-mesh has 2,352 points, with 98 empty bands and a smearing of 0.1 eV.", "An element's sites are numbered as they come in the structure.", "The remaining notes are on the crystal's structure and ground state.", "Without a U, r²SCAN can turn an insulating oxide or halide with moments into a metal.", "r²SCAN can give a metal moments that are too large, or that the real one lacks, and can choose the wrong order."], "caution": "The crystal's structure or ground state is in some doubt; see the notes after the results.", "values": {"anisotropy_constant_MJ_per_m3": null}, "structure": {"cell": {"a": 6.506, "b": 8.069, "c": 6.95, "beta": 115.47}, "sites": [["Rh", "4a", 0, 0, 0], ["P", "4e", 0, 0.3228, 0.25], ["O", "4e", 0, 0.9196, 0.25], ["O", "8f", 0.1136, 0.2166, 0.1386], ["O", "8f", 0.1809, 0.4347, 0.4155]], "relaxed_in": "r²SCAN", "starting_structure": "a calculated one from the Open Quantum Materials Database"}, "ground_state": {"method": "r²SCAN", "program": "dft", "energy_above_hull_meV_per_atom": 91, "magnetic_order": "ferromagnetic"}, "notes_on_the_results": {"notes": ["None of the figures below is given as a value, since it is an oxide or a halide that comes out as a metal, which is often false and then spoils the anisotropy.", "Spin–orbit coupling is added to the collinear state by second variation. In r²SCAN the spin moments within atomic spheres are Rh 0.53, O1 0.33, O2 0.05, O3 0.08 μB. The net spin moment gives μ₀M = 0.19 T. The magnetic atoms are taken to be those of Rh.", "The easiest direction comes out as [1 0 0.11]. Spins along [0.35 0 1] cost 0.297 meV per magnetic atom more, and along b, the hardest, 1.049. The barrier between the first two is K = 0.58 MJ/m³, to within about 0.27 from the k-points and their smearing.", "Orbital moments within atomic spheres, in second variation, with the spins along [1 0 0.11] and then along [0.35 0 1], and positive where parallel to the atom's spin: Rh 0.028 and 0.005; O1 0.006 and −0.006; O2 0.002 and 0.003; O3 0.002 and 0.003 μB.", "The remaining notes are on the crystal's structure and ground state.", "The ground state leaves out spin–orbit coupling, which is strong on Rh, and can change or remove the moments, and with them the order and any gap."]}, "run_times": {"this_property": ["r²SCAN single point with force-theorem magnetic anisotropy, 2 runs (14 atoms, 294 k-points, spin-polarised): 46 s and 2.8 min (2,352-point k-mesh for the non-self-consistent bands) on 16 vCPUs (AMD EPYC).", "pymatgen, Ewald sums of magnetic dipoles: 1 s on 4 vCPUs (AMD EPYC).", "Together these used 58 vCPU-minutes."]}}